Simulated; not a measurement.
{"formula": "La2Ir4GaAs3", "space_group": "P-4m2", "property": "optical response and colour of a metal", "method": {"name": "r²SCAN", "program": "dft", "known_error": "In our tests on 21 metals, its reflectance near 633 nm missed the measured one by 4 percentage points in the median, but by 19 to 28 in copper, TiN and AuAl₂, and in an earlier test by 38 in VN."}, "notes": ["The spectrum is that of independent particles, without local fields or spin–orbit coupling. The free electrons' damping isn't calculated, but taken as 0.1 eV. The transitions between bands are smeared by 0.1 eV, and their lifetimes, which would smooth peaks and dips, are left out.", "A reflectance is a flat surface's at normal incidence, and the colour is that of its mirror reflection in daylight. They and ε are means over polarisations. The film is free-standing and has that mean ε, and the sunlight is AM1.5G. The sphere is far smaller than the wavelength, and a value for a range is a mean over photon energy. The dip is the lowest clear local minimum from 390 to 750 nm, and its place is only rough.", "r²SCAN misplaces the f levels of La, so the transitions from or to them are unreliable.", "The lowest plasmon is taken as the first energy at which ε₁ rises through zero with an ε₂ under 2, or under 5 if that zero is sharp. The strongest peak of energy loss can lie far higher. Over 8 eV ε₁ often grazes zero, so the plasmon can be many eV wide, and another zero could have counted. Its energy hasn't been tested against measurement."], "values": {"unscreened_plasma_energy_of_free_electrons_eV": 3.38, "least_unscreened_plasma_energy_over_polarisations_eV": 2.51, "polarisation_of_plasmon_and_onset": "across c", "lowest_plasmon_eV": 16.22, "interband_onset_eV": null, "reflectance_percent": {"450 nm": 45, "550 nm": 43, "633 nm": 46, "650 nm": 47}, "permittivity_at_633_nm": {"ε1": 3.3, "ε2": 15}, "dip_in_reflectance": {"wavelength_nm": 500, "reflectance_percent": 42}, "interband_ε2": {"0.5 eV": 35, "0.75 eV": 31, "1 eV": 23, "1.25 eV": 22, "1.5 eV": 18, "2 eV": 15, "3 eV": 14, "5 eV": 9.8}, "colour_CIELAB": {"L*": 72, "a*": 4, "b*": -1, "C*": 4}, "sunlight_absorbed_by_an_opaque_piece_percent": 50, "daylight_through_a_10_nm_film_percent": 31, "width_of_hyperbolic_range_eV": 0.0, "absorption_of_a_small_sphere_in_water_um2_per_um3": {"400 to 700 nm": 14, "700 to 1350 nm": 6.4}, "mean_interband_ε2_from_800_to_2500_nm": 24}, "structure": {"cell": {"a": 4.245, "c": 10.308}, "sites": [["La", "2g", 0, 0.5, 0.2546], ["Ir", "1a", 0, 0, 0], ["Ir", "1b", 0.5, 0.5, 0], ["Ir", "2g", 0, 0.5, 0.628], ["Ga", "1c", 0.5, 0.5, 0.5], ["As", "1d", 0, 0, 0.5], ["As", "2g", 0, 0.5, 0.864]], "relaxed_in": "r²SCAN", "starting_structure": "a calculated one from the Alexandria database"}, "ground_state": {"method": "r²SCAN", "program": "dft", "energy_above_hull_meV_per_atom": 30, "magnetic_order": "none"}, "notes_on_the_results": {"notes": ["The free electrons' plasma energy is 3.38 eV (3.7 across c and 2.5 along c). The plasmon is given for light polarised across c, where the crystal conducts best. That polarisation's ε₁ first rises through zero at 1.11 eV, but with an ε₂ of 16 that is too damped to count as a plasmon. The lowest zero that is sharp, or has little loss, is the plasmon at 16.22 eV.", "For light polarised across c, the ε₂ of the transitions between bands is already over 1 at 0.3 eV, the lowest energy that is looked at, so no onset is given. A clear window, in which it stays under 1 just above the plasmon, is looked for only where the plasmon lies under 5 eV.", "The absorption of a small sphere of it in water has no strong, clear peak between 0.5 and 5 eV, but rises to 42 μm² per μm³ by 5 eV. The sphere's plasmon needs ε₁ near −3.5 and a small ε₂.", "From 1.30 eV to 1.89 eV, ε₁ is negative for one polarisation and positive for another, and that is the widest of several such stretches. But to count as hyperbolic it has to be larger in size than ε₂ in both, and no such range is 0.05 eV wide. Within that stretch it comes nearest at 1.44 eV, where ε is 7.1 + 16i across c and −6.0 + 24i along c."]}, "run_times": {"this_property": ["r²SCAN single point with independent-particle optics (10 atoms, 294 k-points, 147-point k-mesh for the optics, 175 bands, k·p interpolation between the k-points): 2.0 min on 4 vCPUs (AMD EPYC)."]}}